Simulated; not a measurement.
{"material": "amorphous SiO₂/largely crystalline HfO₂ with an oxide layer of 75% Nb and 25% Sc", "family": "dipole layers between amorphous silica and largely crystalline hafnia", "design": {"dopant": "Sc", "codopant": "Nb", "share": 75}, "added_cations_1e14_per_cm2": {"Nb": 5.44, "Sc": 1.81}, "method": "Learned potentials made this structure. NEP89 quenched the two films, and PET-MAD relaxed them, and then, with every mass set to 25 u, melted the middle of the stack at 5000 K, held it at 3200 K for 4.5 ps, cooled it to 1400 K in 9 ps and then to 100 K, and relaxed it. r²SCAN at 500 eV (PAW, Γ point, dipole correction) then relaxed it for up to 12 steps, towards 0.12 eV/Å. Atoms tagged 0 stayed where the potentials put them, and those tagged 2 moved as one body. The undoped stacks' and crystalline oxides' values were calculated beforehand in the DFT code, with the same PAW files. A threshold shift is the vacuum step of a blank, which is the same stack with a layer of HfO₂, less this stack's.", "check_against_measurements": "This method missed its check: for six elements, differences between mean shifts were 0.32 V off, where 0.25 was allowed and predicting no change gives 0.44. That supports a large change's direction, and not its size. The other quantities are unchecked. No measured shift was compared for Nb. Measured with Sc alone, in other stacks: −0.05 V for a whole film of its oxide, with fixed charge taken out (Adachi et al., ECS Transactions 11(4), 157, 2007).", "limits": "There is no silicon channel, gate metal or fixed charge, and the layer was put at the interface by hand. The potentials have no explicit long-range electrostatics. PET-MAD's energies favour large dipoles more than r²SCAN's do, so it probably exaggerates differences between layers. The slab's free faces can set its gap. The melt's height is fixed by an assumed volume for each oxide, which the added thickness mostly repeats.", "note": "This is one small glass. Its step scatters from glass to glass by 0.6 to 1.2 V, depending on the layer, so only the mean of many is a prediction. A state's shares are as the DFT code divides it among the atoms, and another division would give other shares.", "zero_of_the_shifts": "The blank only adds HfO₂ to HfO₂, which should shift nothing, yet its vacuum step lies 0.26 ± 0.05 V from that of the stack with no layer, for an unknown cause. So the zero of these shifts is unsure by about that much, and those from the blank were mostly more negative than the measured ones. This layer's mean shift is negative from the blank and positive from the stack with no layer, so the calculation doesn't show which way it moves a threshold.", "threshold_shift_of_all_cells_V": {"mean": -0.205, "standard_error": 0.066, "cells": 126, "mean_from_the_stack_with_no_layer": 0.056}, "r2SCAN": {"vacuum_step_hafnia_less_silica_eV": -1.902, "slab_gap_eV": 3.384, "highest_filled_state_shares": {"O": 0.96, "Si": 0.03, "Hf": 0.0, "Nb": 0.01, "Sc": 0.0}, "lowest_empty_state_shares": {"O": 0.32, "Si": 0.01, "Hf": 0.03, "Nb": 0.64, "Sc": 0.0}, "threshold_shift_V": 0.073, "largest_force_left_eV_per_angstrom": 0.124, "dopants": {"Nb": {"effective_coordination_number": 4.61, "oxygen_bond_angstrom": 1.924, "share_of_its_oxygens_on_Si": 0.24, "share_of_its_oxygens_on_Hf": 0.48}, "Sc": {"effective_coordination_number": 4.51, "oxygen_bond_angstrom": 2.042, "share_of_its_oxygens_on_Si": 0.5, "share_of_its_oxygens_on_Hf": 0.5}}, "Si_O_Si_bridges": 40, "oxygens_on_one_Si": 16, "O_O_bonds": 0}, "structure_from_the_learned_potentials": {"cell_angstrom": [10.5, 10.5, 29.0], "elements": "O O Si O O Si O O O O Si Si O Si O O Si Si Si O Si O O O Si Si O O O O Si Si O O O O Si O O O O O Si O Si Si O Si O O O O Si O O O O O O O O Si O Si Si Si O O Si O O O O O Hf O O O O O O Hf Hf Hf Hf O Hf Hf O O O O O O O Hf O Hf O O O O O O Hf O Hf Hf O O Hf O Hf O O O O O Hf Hf Hf O O Hf O O O Hf O O O Hf Hf O O Hf O O O O Hf Hf O O Nb O O Nb O O O O Nb O O O O O O Nb Nb Sc O O O O O O Nb Sc", "tags": "10011100110111100111001010010100011010000001010000110001011001111111010121122121211112211111222221211221122211222122111111112222111221221211222211111111111111111111111111", "positions_angstrom": [[2.754, 3.67, 11.786], [4.109, 6.675, 7.145], [1.584, 4.051, 7.669], [9.018, 9.887, 11.981], [6.421, 5.65, 11.063], [3.015, 3.468, 10.219], [2.352, 7.379, 5.392], [8.678, 5.124, 7.286], [4.874, 0.129, 10.018], [8.818, 3.466, 9.427], [1.629, 8.667, 6.113], [6.625, 4.754, 12.386], [9.661, 4.963, 13.136], [1.501, 8.82, 9.305], [6.391, 10.01, 11.956], [1.655, 8.47, 7.739], [7.398, 9.168, 8.202], [1.011, 6.206, 16.455], [7.747, 10.335, 11.103], [8.463, 7.656, 15.287], [3.836, 0.393, 5.97], [2.869, 3.189, 7.201], [1.431, 6.479, 20.144], [0.127, 3.354, 7.504], [6.802, 4.71, 17.558], [7.943, 5.652, 5.922], [7.91, 9.407, 5.102], [0.09, 9.211, 10.009], [6.96, 10.434, 7.281], [2.013, 7.628, 10.254], [5.672, 6.67, 7.565], [6.789, 10.482, 5.661], [5.194, 10.15, 5.42], [2.465, 10.062, 9.481], [2.745, 6.332, 12.384], [5.534, 3.272, 6.327], [10.426, 9.158, 11.656], [0.074, 8.82, 5.625], [6.182, 8.06, 8.261], [6.534, 6.389, 6.234], [7.602, 4.289, 5.049], [2.514, 9.981, 5.718], [3.943, 3.288, 5.971], [4.19, 8.5, 11.657], [9.007, 8.393, 5.827], [3.286, 7.243, 11.154], [3.984, 0.674, 7.576], [2.973, 6.073, 6.139], [8.116, 2.613, 6.952], [3.692, 1.853, 5.217], [7.654, 3.608, 11.948], [1.926, 4.268, 9.276], [9.042, 3.619, 7.8], [3.614, 4.779, 5.317], [7.008, 1.477, 5.016], [4.158, 6.402, 10.119], [8.846, 6.849, 5.275], [2.938, 1.948, 9.729], [1.514, 4.339, 13.891], [8.65, 8.45, 7.426], [5.913, 5.393, 8.533], [3.597, 0.622, 9.142], [10.001, 2.688, 11.798], [8.616, 2.813, 10.912], [4.823, 10.004, 11.524], [5.284, 5.282, 9.982], [10.408, 7.679, 12.248], [5.193, 4.148, 12.775], [7.038, 2.917, 5.786], [7.732, 9.529, 9.707], [1.665, 5.462, 6.891], [1.466, 1.849, 13.847], [0.44, 5.978, 23.977], [5.33, 0.933, 18.492], [8.557, 4.087, 19.742], [8.08, 7.719, 21.969], [5.36, 0.723, 22.164], [10.496, 9.642, 17.621], [8.125, 2.467, 23.923], [1.677, 9.711, 15.091], [0.435, 2.478, 23.982], [8.804, 5.666, 14.828], [10.318, 7.642, 19.3], [4.92, 4.098, 19.597], [1.54, 4.604, 20.319], [0.433, 9.48, 23.984], [6.832, 4.218, 23.55], [3.292, 7.704, 19.833], [6.685, 9.562, 20.302], [0.253, 6.427, 15.014], [9.291, 6.017, 20.305], [3.824, 9.566, 20.354], [8.08, 4.216, 21.965], [8.125, 9.464, 23.929], [5.36, 4.223, 22.16], [1.582, 7.729, 23.555], [0.11, 0.726, 22.166], [6.825, 0.976, 19.766], [2.83, 7.734, 21.968], [2.836, 4.103, 18.987], [3.201, 2.074, 17.401], [8.08, 0.715, 21.97], [5.36, 7.726, 22.162], [6.706, 3.034, 20.01], [1.446, 3.059, 17.701], [0.108, 7.728, 22.168], [4.244, 2.474, 22.449], [6.831, 7.719, 23.553], [2.203, 7.328, 16.52], [1.692, 8.436, 18.904], [1.58, 0.728, 23.558], [8.13, 5.963, 23.923], [9.496, 2.473, 22.452], [4.166, 2.398, 20.376], [5.684, 2.472, 23.977], [2.876, 9.48, 23.928], [1.498, 4.694, 16.612], [10.366, 1.871, 17.258], [3.452, 0.768, 19.282], [6.795, 7.728, 19.824], [8.521, 1.949, 16.287], [9.341, 2.296, 20.352], [9.295, 3.837, 15.395], [10.119, 0.664, 19.096], [2.831, 4.226, 21.964], [2.881, 5.978, 23.919], [2.878, 2.481, 23.926], [9.498, 5.972, 22.451], [3.102, 10.043, 17.591], [9.806, 9.458, 20.231], [8.132, 8.06, 18.352], [9.494, 9.475, 22.455], [6.829, 0.718, 23.555], [1.493, 1.444, 19.293], [5.687, 5.972, 23.974], [4.248, 5.975, 22.446], [6.85, 5.454, 19.07], [0.11, 4.223, 22.166], [6.491, 2.137, 15.944], [8.209, 0.915, 18.373], [1.585, 4.226, 23.553], [4.243, 9.476, 22.453], [5.682, 9.471, 23.981], [2.831, 0.732, 21.971], [4.612, 1.945, 16.064], [4.178, 5.841, 20.409], [1.186, 9.964, 12.38], [1.698, 9.146, 16.93], [7.021, 5.613, 16.245], [10.411, 6.65, 17.57], [7.079, 5.745, 13.624], [5.321, 4.042, 17.618], [10.34, 3.071, 13.647], [8.127, 10.427, 15.972], [0.142, 4.014, 19.067], [3.894, 3.229, 14.925], [5.088, 7.681, 18.926], [3.845, 0.404, 12.455], [4.082, 5.907, 14.553], [7.712, 8.76, 16.519], [3.423, 4.456, 13.513], [5.757, 6.691, 15.016], [4.59, 3.842, 9.994], [9.365, 1.698, 14.386], [7.908, 1.387, 10.711], [5.97, 8.402, 16.026], [8.08, 3.702, 17.735], [3.979, 0.579, 15.054], [2.342, 0.285, 13.657], [0.802, 6.186, 13.05]]}, "structure_after_r2SCAN": {"cell_angstrom": [10.5, 10.5, 29.0], "elements": "O O Si O O Si O O O O Si Si O Si O O Si Si Si O Si O O O Si Si O O O O Si Si O O O O Si O O O O O Si O Si Si O Si O O O O Si O O O O O O O O Si O Si Si Si O O Si O O O O O Hf O O O O O O Hf Hf Hf Hf O Hf Hf O O O O O O O Hf O Hf O O O O O O Hf O Hf Hf O O Hf O Hf O O O O O Hf Hf Hf O O Hf O O O Hf O O O Hf Hf O O Hf O O O O Hf Hf O O Nb O O Nb O O O O Nb O O O O O O Nb Nb Sc O O O O O O Nb Sc", "tags": "10011100110111100111001010010100011010000001010000110001011001111111010121122121211112211111222221211221122211222122111111112222111221221211222211111111111111111111111111", "positions_angstrom": [[2.803, 3.698, 11.765], [4.109, 6.675, 7.145], [1.584, 4.051, 7.669], [8.972, 9.807, 11.97], [6.425, 5.56, 11.047], [3.027, 3.456, 10.198], [2.352, 7.379, 5.392], [8.678, 5.124, 7.286], [4.854, 0.138, 10.008], [8.79, 3.487, 9.409], [1.629, 8.667, 6.113], [6.642, 4.678, 12.369], [9.689, 4.919, 13.105], [1.501, 8.799, 9.305], [6.357, 10.088, 11.968], [1.655, 8.47, 7.739], [7.398, 9.168, 8.202], [0.827, 5.78, 16.423], [7.725, 10.332, 11.106], [8.166, 7.419, 15.366], [3.836, 0.393, 5.97], [2.869, 3.189, 7.201], [1.105, 6.054, 19.742], [0.127, 3.354, 7.504], [6.497, 4.29, 17.339], [7.943, 5.652, 5.922], [7.91, 9.407, 5.102], [0.063, 9.138, 9.978], [6.96, 10.434, 7.281], [2.044, 7.625, 10.264], [5.672, 6.67, 7.565], [6.789, 10.482, 5.661], [5.194, 10.15, 5.42], [2.442, 10.057, 9.486], [2.782, 6.37, 12.438], [5.534, 3.272, 6.327], [10.366, 9.075, 11.616], [0.074, 8.82, 5.625], [6.182, 8.06, 8.261], [6.534, 6.389, 6.234], [7.602, 4.289, 5.049], [2.514, 9.981, 5.718], [3.943, 3.288, 5.971], [4.264, 8.464, 11.602], [9.007, 8.393, 5.827], [3.314, 7.22, 11.16], [3.984, 0.674, 7.576], [2.973, 6.073, 6.139], [8.116, 2.613, 6.952], [3.692, 1.853, 5.217], [7.724, 3.564, 11.959], [1.935, 4.269, 9.271], [9.042, 3.619, 7.8], [3.614, 4.779, 5.317], [7.008, 1.477, 5.016], [4.134, 6.3, 10.154], [8.846, 6.849, 5.275], [2.894, 1.934, 9.727], [1.555, 4.301, 13.825], [8.65, 8.45, 7.426], [5.913, 5.393, 8.533], [3.572, 0.618, 9.136], [10.113, 2.742, 11.646], [8.657, 2.803, 10.874], [4.798, 10.005, 11.505], [5.284, 5.216, 9.968], [10.36, 7.596, 12.207], [5.245, 4.006, 12.777], [7.038, 2.917, 5.786], [7.696, 9.525, 9.714], [1.665, 5.462, 6.891], [1.402, 1.719, 13.93], [0.01, 5.494, 23.717], [5.048, 0.585, 18.252], [8.182, 3.591, 19.488], [7.65, 7.235, 21.708], [4.93, 0.24, 21.903], [10.025, 9.11, 17.261], [7.694, 1.983, 23.662], [1.559, 9.347, 14.969], [0.005, 1.994, 23.722], [8.764, 5.554, 14.813], [9.876, 7.207, 19.091], [4.553, 3.635, 19.365], [1.133, 4.196, 20.068], [0.003, 8.997, 23.723], [6.402, 3.735, 23.29], [2.879, 7.275, 19.464], [6.227, 9.122, 20.078], [0.236, 6.345, 14.99], [8.994, 5.477, 20.085], [3.455, 9.084, 20.095], [7.65, 3.732, 21.704], [7.694, 8.98, 23.668], [4.929, 3.74, 21.9], [1.152, 7.245, 23.294], [-0.32, 0.242, 21.906], [6.602, 0.489, 19.534], [2.4, 7.251, 21.707], [2.444, 3.618, 18.798], [2.895, 1.637, 17.209], [7.65, 0.232, 21.71], [4.929, 7.243, 21.902], [6.321, 2.556, 19.753], [1.129, 2.552, 17.489], [-0.322, 7.244, 21.907], [3.814, 1.99, 22.189], [6.401, 7.235, 23.293], [2.053, 6.836, 16.753], [1.179, 8.227, 18.798], [1.15, 0.245, 23.297], [7.699, 5.479, 23.663], [9.065, 1.989, 22.191], [3.773, 1.946, 20.137], [5.253, 1.988, 23.717], [2.446, 8.996, 23.667], [1.24, 4.246, 16.469], [9.986, 1.416, 17.024], [3.163, 0.309, 19.015], [6.384, 7.288, 19.587], [8.376, 1.753, 15.801], [8.786, 1.652, 19.97], [9.255, 3.677, 15.268], [9.8, 0.12, 18.82], [2.401, 3.743, 21.704], [2.451, 5.495, 23.658], [2.448, 1.998, 23.666], [9.067, 5.489, 22.191], [2.824, 9.512, 17.397], [9.397, 9.027, 20.037], [7.873, 7.582, 18.3], [9.063, 8.992, 22.194], [6.399, 0.235, 23.294], [1.16, 0.905, 18.994], [5.257, 5.488, 23.714], [3.818, 5.492, 22.185], [6.505, 4.976, 18.876], [-0.321, 3.74, 21.906], [6.329, 1.823, 15.701], [7.834, -0.031, 18.07], [1.155, 3.742, 23.292], [3.813, 8.992, 22.192], [5.252, 8.988, 23.72], [2.4, 0.249, 21.71], [4.475, 1.717, 15.995], [3.792, 5.388, 20.147], [1.114, 9.89, 12.334], [1.387, 8.678, 16.742], [6.836, 5.275, 16.13], [10.063, 6.123, 17.388], [7.112, 5.682, 13.576], [5.023, 3.583, 17.373], [10.369, 3.062, 13.508], [8.117, 10.259, 15.475], [-0.227, 3.424, 18.9], [3.822, 3.05, 14.855], [4.706, 7.206, 18.626], [3.734, 0.326, 12.425], [4.244, 5.833, 14.532], [7.736, 8.84, 16.538], [3.496, 4.41, 13.521], [5.901, 6.736, 15.072], [4.613, 3.764, 9.937], [9.241, 1.657, 13.976], [7.974, 1.368, 10.698], [5.978, 8.443, 16.175], [7.765, 3.255, 17.498], [3.822, 0.338, 15.002], [2.255, 0.138, 13.648], [0.822, 6.15, 13.006]]}, "run_times": ["melt and quench of 2 cells with the learned potential PET-MAD, 64 runs (170 atoms): 2,147 to 6,907 s each on 4 vCPUs (AMD EPYC, Intel Xeon).", "r²SCAN relaxation, 126 runs (170 atoms): 148 to 974 s each on 16 vCPUs (AMD EPYC, Intel Xeon).", "HSE06 single point, 4 runs (170 atoms): 543 to 800 s each on 16 vCPUs (AMD EPYC, Intel Xeon)."]}